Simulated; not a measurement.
{"formula": "EuTe", "space_group": "Fm-3m", "property": "the optical frequencies, with the atoms that move in each", "method": {"name": "lattice dynamics at Γ, starting from the crystal as relaxed in PBE0", "program": "our DFT code", "run_in": "PBE0", "as_run": ["Our DFT code calculated the vibrations at Γ by perturbation theory in PBE0, for the relaxed crystal, in its magnetic order and averaged over that order's domains. The force constants come from a coarser k-mesh than usual, on which soft polar vibrations come out too soft."], "in_general": "The harmonic frequencies at the zone centre of the primitive cell are calculated in the ground state's own method and magnetic order, for a metal or an insulator. They leave out the longitudinal shift, anharmonicity and the rest of the zone, so they can't show that a crystal is stable. Against 15 or more crystals' measurements, r²SCAN's and HSE06's highest frequency was typically 2 or 3% off, more if soft. Our DFT code gives the force constants, or VASP the forces on displaced atoms, from which our own scripts take them. The scripts impose the crystal's symmetry and the acoustic sum rule, and find the modes."}, "notes": ["Our DFT code calculated the vibrations at Γ by perturbation theory in PBE0, for the relaxed crystal, in its magnetic order and averaged over that order's domains. The force constants come from a coarser k-mesh than usual, on which soft polar vibrations come out too soft."], "structure": {"cell": {"a": 6.634}, "sites": [["Eu", "4a", 0, 0, 0], ["Te", "4b", 0.5, 0.5, 0.5]], "relaxed_in": "PBE0", "starting_structure": "a measured one from the Crystallography Open Database"}, "values": {"lowest_optical_vibration_at_Γ_in_cm⁻¹": 101, "highest_vibration_at_Γ_without_the_longitudinal_shift_in_cm⁻¹": 101}, "notes_on_the_results": {"notes": ["Optical vibrations at Γ in cm⁻¹: 101 (×3). Its kinetic energy is 54% Te and 46% Eu. In a polar crystal these are the transverse frequencies.", "Each element's frequency in cm⁻¹, if one of its atoms moved in every primitive cell, all in step, with the other atoms held, as a root mean square over sites and directions: Eu 69 and Te 75. The root mean square of all the frequencies at Γ, with the three acoustic ones as zero, is 72 cm⁻¹."]}, "run_times": {"this_calculation": ["Our DFT code, PBE0 DFPT Γ-point phonons with their ground state (4 atoms, 108 k-points, spin-polarised): 6.4 min on 32 vCPUs (AMD EPYC)."]}}